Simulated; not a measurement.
{"material": "amorphous Ge₄₆Si₁₅Se₃₄Te₅", "nominal_atomic_percent": {"Ge": 46.0, "Se": 34.0, "Si": 15.0, "Te": 5.0}, "how_its_cells_were_made": "A learned potential (a NEP) cooled 6 melts of about 100 atoms (starting temperature 1200 K) at 0.7 K/ps, under 0.3 GPa, and another, PET-MAD, annealed them. VASP, in r²SCAN+rVV10 without spin, then relaxed each glass's atoms and volume at 0 K. The melts were cooled under a load, which was chosen to bring six trial glasses near their measured densities. So fast a quench leaves more disorder than a real glass has, and the composition may really crystallise or unmix.", "cell": "Number 1 of 6. One cell's values scatter about the glass's.", "atoms_in_the_cell": {"Ge": 46, "Se": 34, "Si": 15, "Te": 5}, "structure": {"method": "A learned potential's quench, last relaxed in r²SCAN+rVV10 by our DFT code.", "cubic_cell_side_angstrom": 13.834, "positions_angstrom": {"Ge": [[4.2, 3.13, 12.16], [11.22, 1.69, 4.53], [12.68, 3.31, 7.63], [13.54, 6.9, 7.7], [0.49, 4.77, 8.8], [1.39, 0.69, 11.52], [10.58, 9.71, 11.53], [13.46, 9.0, 9.06], [11.73, 13.64, 12.45], [6.69, 0.9, 9.43], [8.62, 3.34, 6.98], [10.38, 0.22, 8.31], [12.57, 11.04, 7.87], [9.48, 1.23, 6.25], [1.46, 6.15, 12.91], [9.01, 8.01, 1.0], [2.13, 13.62, 4.72], [6.31, 11.22, 10.99], [1.79, 10.07, 9.75], [2.39, 12.41, 10.7], [3.54, 12.65, 8.44], [7.57, 0.45, 4.82], [0.35, 13.08, 8.04], [1.72, 0.89, 0.14], [7.8, 4.45, 4.86], [9.35, 13.65, 11.82], [11.16, 6.64, 6.93], [4.6, 12.66, 12.0], [5.96, 12.4, 8.9], [5.97, 12.45, 5.36], [12.63, 1.12, 8.76], [8.73, 11.35, 11.13], [11.68, 7.14, 13.8], [12.65, 12.69, 0.8], [9.76, 5.59, 0.14], [9.95, 10.16, 6.68], [5.99, 10.48, 3.82], [5.99, 7.48, 12.67], [4.07, 5.69, 12.57], [4.03, 13.71, 6.28], [13.14, 3.21, 5.25], [10.2, 11.68, 8.93], [13.8, 6.58, 1.08], [5.56, 1.1, 11.68], [4.41, 12.07, 0.49], [4.78, 6.4, 8.19]], "Se": [[12.03, 11.82, 10.83], [0.0, 13.73, 5.71], [2.85, 2.2, 10.34], [0.41, 8.23, 2.76], [7.07, 6.29, 6.4], [7.72, 1.09, 13.17], [6.33, 8.18, 9.04], [5.64, 8.2, 1.12], [4.69, 8.63, 4.65], [0.79, 11.51, 13.43], [5.34, 0.02, 1.87], [6.07, 2.47, 4.39], [7.0, 11.26, 7.13], [7.07, 5.85, 2.99], [2.98, 2.89, 0.38], [2.42, 8.46, 13.24], [9.02, 1.43, 10.0], [1.95, 11.75, 3.22], [2.95, 3.46, 6.73], [1.47, 7.53, 6.19], [5.86, 4.47, 9.48], [12.91, 3.52, 12.23], [10.28, 4.84, 10.09], [2.99, 10.43, 7.7], [9.74, 8.14, 8.04], [13.43, 1.19, 1.17], [12.72, 4.61, 2.01], [7.99, 11.29, 0.75], [2.38, 5.15, 3.49], [12.22, 10.04, 5.76], [8.12, 9.32, 4.18], [10.67, 6.42, 4.57], [3.13, 6.43, 10.31], [2.53, 1.69, 3.37]], "Si": [[6.69, 7.53, 4.55], [5.43, 9.02, 10.91], [4.82, 2.19, 6.36], [3.13, 8.63, 11.09], [8.84, 0.49, 2.8], [6.42, 2.87, 8.02], [2.19, 12.52, 1.06], [1.74, 3.31, 4.73], [5.91, 10.44, 1.4], [12.62, 5.29, 4.17], [12.56, 4.97, 10.44], [12.95, 1.46, 11.14], [10.57, 4.48, 7.85], [0.75, 6.59, 4.28], [7.44, 13.49, 1.14]], "Te": [[8.57, 7.28, 12.16], [13.04, 7.37, 11.35], [10.92, 13.09, 3.44], [9.63, 2.89, 2.71], [11.19, 9.72, 0.33]]}}, "density": {"method": "The volume that VASP's r²SCAN+rVV10 gave after the learned potential's quench.", "known_error": "It was about 4% under the measured density in 32 chalcogenide glasses and films.", "g_per_cm3": 4.44}, "thermal_conductivity": {"method": "Calculated by the harmonic theory of Allen and Feldman, in r²SCAN+rVV10 without spin, by our plane-wave PAW DFT code. That relaxed the cell's atoms again at its volume, to 0.003 eV/Å, and found its force constants by perturbation theory, at 300 eV and Γ. They were interpolated to 4×4×4 wavevectors. The long-ranged forces of the Born charges are left out in this cell, where the filled and empty levels at that k-point, which may be a defect's, lie within 0.5 eV, and the levels there are smeared by 0.05 eV. A mode's diffusivity sums its couplings to the others by the heat flux, and we gave that sum's delta function a Gaussian's standard deviation of 0.48 meV, which is four spacings of the lower half of the modes. The modes have Bose–Einstein statistics, and the structure is frozen at every temperature. Anharmonicity, the long free paths of sound waves, any electrons' heat and a film's interfaces are left out.", "known_error": "It usually reads low, and it failed its check on changes. For about 35 chalcogenide glasses and films at room temperature, it gave a median of about 0.75 of the measured value, and 0.6 to 1.15 for eight in ten. Most bulk selenides read about 0.7, as did Ge₂Sb₂Te₅, the best-measured film, while one laboratory's films and two Te-rich glasses mostly read high. It followed the changes among bulk Ge–Ga–Se glasses, but among like tellurides it did worse than assuming none. Other temperatures are unchecked, and many such glasses soften or crystallise below 600 K.", "at_300_k_w_per_m_k": 0.208, "along_x_y_and_z_at_300_k_w_per_m_k": [0.216, 0.222, 0.187], "by_temperature_w_per_m_k": {"100 K": 0.181, "150 K": 0.197, "200 K": 0.203, "250 K": 0.207, "300 K": 0.208, "400 K": 0.21, "500 K": 0.211, "600 K": 0.212}}, "run_times": ["r²SCAN+rVV10 relaxation, perturbation theory and Allen–Feldman sums in our DFT code (100 atoms): 726 s on 16 vCPUs (AMD EPYC)."]}